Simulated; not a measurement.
{"formula": "Mg2C", "space_group": "Fm-3m", "property": "doping limits", "method": {"name": "r²SCAN supercells of the charged native defects, at one k-point, corrected for their size, and set against HSE06's band edges", "program": "VASP 6.6.1, with our DFT code for the band edges and the permittivity, and pydefect 0.10.1 for the correction", "known_error": "Where two crystals' limits differed by 0.75 eV or more, the one with the lower value had reached the higher measured carrier density in 26 of 26 p-type pairs, mostly against three oxides, and 36 of 47 n-type ones, and in wide gaps the limits can be too hopeful by 0.7 eV or more."}, "notes": ["The limits are from vacancies of Mg and C; interstitial Mg and C; the antisites C on Mg and Mg on C. Net charges are in brackets, with any spin. With its electrons paired, each is taken at its usual charges, or, if it has none, at growing charges of both signs, up to one that is too great for it, and beyond 4 only as far as its ions' full charges lead. Unpaired electrons are tried where one of those states has a level for them. A listed state needn't be the defect's stable one anywhere in the gap, and at a high charge may include carriers that the host traps beside it. The supercell has 60 atoms, and its images lie 10.1 Å apart. There, at one mean-value k-point, away from Γ, VASP relaxed 63 defect structures with PBEsol, and then, with r²SCAN, each defect's best at each charge that it held. A relaxation stops, often at its first step in the second functional, once it is predicted to gain under 4 meV more in the first or 8 meV in the second, and that gain is counted. One that runs out of steps may have up to 50 meV left. The size correction (after Kumagai and Oba) uses a static permittivity of 15.1.", "A limit is the Fermi level at which the first of these native defects costs nothing, and says nothing of whether a dopant dissolves or is shallow.", "The remaining notes are on the crystal's structure and ground state.", "The gap in r²SCAN is typically 20 to 30% too narrow, by our tests."], "caution": "Some of these results are doubtful; see the notes after them.", "values": {"host_band_gap_eV": 1.4, "p_type_limit_above_valence_band_eV": 0.19, "n_type_limit_below_conduction_band_eV": -0.13, "growth_for_these_limits": "the only one that competing phases leave"}, "structure": {"cell": {"a": 5.422}, "sites": [["Mg", "8c", 0.25, 0.25, 0.25], ["C", "4a", 0, 0, 0]], "relaxed_in": "r²SCAN", "starting_structure": "a calculated one from the Materials Cloud three-dimensional crystals database, as copied in the data set Massive Atomic Diversity"}, "ground_state": {"method": "r²SCAN", "program": "our DFT code", "energy_above_hull_meV_per_atom": 161, "magnetic_order": "none"}, "notes_on_the_results": {"notes": ["Aligned by the mean electrostatic potential, HSE06's valence-band top lies 0.40 eV below r²SCAN's, and its conduction-band bottom 0.11 eV below r²SCAN's, whose gap is 1.11 eV with the supercell's settings. The chemical potentials are bounded by the crystal's competing phases, calculated in our DFT code with r²SCAN at 0 K. Any lower form of its own formula is ignored. These energies put the crystal 161 meV per atom above its competing phases of other formulas, so it is taken as level with them, which narrows the chemical potentials' range or fixes them. No growth is in equilibrium with so unstable a crystal. Its own atoms' chemical potentials are on average 0.16 eV higher than those that are used, and one element's may be many times that, which could shift a limit either way.", "p-type limit: 0.19 eV, counted from the valence-band top into the gap. With the Fermi level there, the C vacancy (2+) costs nothing. By HSE06's edges that is too near the edge to tell whether p-type doping is hindered. This is with chemical potentials, counted from the elements at 0 K, of 0.00 eV for Mg and 0.00 eV for C, in equilibrium with elemental C and elemental Mg.", "In that growth, with the Fermi level at the valence-band top, the formation energies, in the order in which the donors would pin it, are −0.37 eV for the C vacancy (2+), −0.13 eV for the C vacancy (3+, spin 1/2), 0.40 eV for interstitial C (2+), 1.33 eV for the C vacancy (4+), 1.15 eV for C on Mg (2+), 1.39 eV for interstitial Mg (2+), 3.36 eV for Mg on C (4+), 3.54 eV for Mg on C (3+, spin 1/2), 1.39 eV for interstitial C (+, spin 1/2), 4.06 eV for Mg on C (2+, spin 1) and 4.84 eV for Mg on C (+, spin 3/2). Where a defect costs more at a greater charge, by these energies it never takes that charge with the Fermi level in the gap. Around the C vacancy (2+), its 8 nearest Mg (at first 2.35 Å away) move about 0.15 Å outwards.", "n-type limit: −0.13 eV, counted from the conduction-band bottom into the gap, and so inside the band. Only with the Fermi level there would the Mg vacancy (2−) cost nothing. By HSE06's edges that is too near the edge to tell whether n-type doping is hindered. This is in the same growth.", "In that growth, with the Fermi level at the conduction-band bottom, the formation energies, in the order in which the acceptors would pin it, are 0.26 eV for the Mg vacancy (2−), 3.31 eV for C on Mg (3−, spin 1/2), 4.93 eV for C on Mg (4−), 2.54 eV for C on Mg (2−, spin 1), 10.71 eV for C on Mg (6−), 8.19 eV for interstitial C (4−), 4.13 eV for interstitial C (2−), 2.07 eV for C on Mg (−, spin 1/2), 6.61 eV for interstitial C (3−, spin 1/2), 3.17 eV for interstitial C (−, spin 1/2), 7.40 eV for Mg on C (2−) and 6.65 eV for Mg on C (−, spin 1/2). Where a defect costs more at a greater charge, by these energies it never takes that charge with the Fermi level in the gap. Around the Mg vacancy (2−), its 4 nearest C (at first 2.35 Å away) move about 0.15 Å outwards, and its 6 nearest Mg (at first 2.71 Å away) move about 0.35 Å inwards.", "Interstitial C (4+), interstitial C (3+), C on Mg (4+), C on Mg (3+), Mg on C (6+) and Mg on C (5+) are left out, since each doesn't hold that charge here, and takes electrons from the valence band or from distant atoms. The C vacancy (4−), the C vacancy (2−), the C vacancy (3−), the C vacancy (−), C on Mg (5−), Mg on C (4−) and Mg on C (3−) are left out, since each doesn't hold that charge here, and gives electrons to the conduction band or to distant atoms. Whether a defect holds a charge was tested only in PBEsol or r²SCAN, so a state that is left out might be held with the Fermi level between r²SCAN's band edge and HSE06's. The p-type limit lies beyond r²SCAN's own band edge, so such a state could pin the Fermi level sooner. A hole or an electron in a wide orbital that is made of a band's own states is taken to move with that band's edge from r²SCAN to HSE06. The formation energies above include that change, which is 0.80 eV for the C vacancy (4+)."]}, "run_times": {"this_property": ["Our DFT code, r²SCAN single point (3 atoms, 6×6×6 k-mesh): 4 s on 4 vCPUs (AMD EPYC).", "Our DFT code, HSE06 single point with band energies, 2 runs (3 atoms, 7×7×7 k-mesh): 7 s (bands at 1 k-point) and 10 s (bands at 3 k-points) on 16 vCPUs (AMD EPYC).", "Our DFT code, r²SCAN single point with band energies (3 atoms, 432 k-points, bands at 4 k-points): 4 s on 4 vCPUs (AMD EPYC).", "Our DFT code, r²SCAN DFPT Γ-point phonons, permittivity and Born charges with their ground state (3 atoms, 7×7×7 k-mesh, further k-points of its own for the field's response): 9 s on 4 vCPUs (AMD EPYC).", "pydefect, finite-size charge corrections, 89 runs: 2 to 3 s each on 4 vCPUs, summing to 3.2 min.", "Its runs, timed or not, include those on the perfect crystal, and any on an element, but not those behind its hull of competing phases."]}}